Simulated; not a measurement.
{"formula": "Ba2AlTiTe5", "space_group": "Cmc2_1", "property": "magnetic ground state among collinear orders", "method": {"name": "r²SCAN+rVV10", "program": "dft", "known_error": "On insulators without a U in our tests, it told rightly whether a magnet has a net moment or is an antiferromagnet in 124 of 135, missed measured ordered moments by 0.4 μB on average, and gave an order to 9 of 22 that really have none. Its competing phases and elements may have used any of our builds. Put on one zero, their energies agreed within 0.13 meV per atom in nine of ten, but about one magnetic run in fifty ended in another state."}, "notes": ["The moments are spins alone, and a site's is that within a sphere whose radius is about 0.4 of its atom's shortest bond.", "A label such as Te2 counts that element's sites, in the structure's order.", "The values with spin–orbit coupling rest on a further run, with no atom moved and the spins started along c. All the others leave it out.", "Without a U, the gap in r²SCAN+rVV10 of a compound with moments on an open d shell can be several times too narrow."], "caution": "Some of these results are doubtful; see the notes after them.", "structure": {"cell": {"a": 4.408, "b": 19.796, "c": 13.879}, "sites": [["Ba", "4a", 0, 0.1234, 0], ["Ba", "4a", 0, 0.1317, 0.3783], ["Al", "4a", 0, 0.4353, 0.2586], ["Ti", "4a", 0, 0.209, 0.6674], ["Te", "4a", 0, 0.0531, 0.6499], ["Te", "4a", 0, 0.2952, 0.0389], ["Te", "4a", 0, 0.3073, 0.3113], ["Te", "4a", 0, 0.3462, 0.6866], ["Te", "4a", 0, 0.5005, 0.4182]], "relaxed_in": "r²SCAN+rVV10", "starting_structure": "a calculated one from the Alexandria database"}, "values": {"magnetic_order": "ferromagnetic", "kind_of_order_is_decided_in_this_method": false, "net_moment_μB_per_formula_unit": 1.0, "magnetisation_T": 0.038, "site_moments_μB": {"Ti": 0.95, "Te2": -0.03, "Te4": -0.04}, "with_spin_orbit": {"sizes_of_spin_moments_μB": {"Ti": 0.95}, "net_spin_moment_μB_per_formula_unit": 1.0}, "without_it_on_the_same_k_points": {"sizes_of_spin_moments_μB": {"Ti": 0.95}, "net_spin_moment_μB_per_formula_unit": 1.0}, "list_of_orders": [{"order": "spins opposed in none of the Ti–Ti pairs at 4.41 Å, all at 7.46 Å and all at 10.14 Å", "energy_meV_per_magnetic_atom": -0.3}, {"order": "spins opposed in none of the Ti–Ti pairs at 4.41 Å, half at 7.46 Å and all at 10.14 Å", "energy_meV_per_magnetic_atom": -0.2}, {"order": "spins opposed in none of the Ti–Ti pairs at 4.41 Å, none at 7.46 Å and all at 10.14 Å", "energy_meV_per_magnetic_atom": -0.1}, {"order": "spins opposed in none of the Ti–Ti pairs at 4.41 Å, all at 7.46 Å and none at 10.14 Å", "energy_meV_per_magnetic_atom": -0.1}, {"order": "parallel spins", "energy_meV_per_magnetic_atom": 0}, {"order": "spins opposed in all of the Ti–Ti pairs at 4.41 Å, half at 7.46 Å and half at 10.14 Å", "energy_meV_per_magnetic_atom": 31}]}, "ground_state": {"method": "r²SCAN+rVV10", "program": "dft", "energy_above_hull_meV_per_atom": 35}, "notes_on_the_results": {"notes": ["By their coarse meshes of k-points, the list's energies can be several meV off.", "The magnetic order is undecided, since the lowest states are too close to rank with confidence. One of them has opposed spins and no net moment, and the values are for another.", "No state is clearly lower than this one, of those found from nine collinear starts. The list's distances and energies, per Ti, are from rougher runs with fewer k-points, on the structure relaxed from parallel spins. With the full k-points, and relaxed only where that promised a gain, the best other state lies 0.3 meV per Ti lower. That is so slight that parallel spins are shown by convention. The list leaves out further states, from 0.0 up."]}}